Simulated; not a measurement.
{"formula": "Ba3Fe2ScO9", "space_group": "P-3m1", "property": "magnetic moments under pressure", "method": {"name": "r²SCAN+U (U = 2.5 eV on Fe), from cells of slightly less and more volume with the shape and atoms relaxed, at 0 K", "program": "dft", "known_error": "In our tests of r²SCAN on three strongly magnetic metals, the net moment's fall with pressure was within 12% of the measured one in two of them, but three times too small in YFe₂, and in 29 crystals whose d ln m/d ln V was 1 or more, another meta-GGA found no magnetic order in half, and typically differed by a factor of two in the rest."}, "notes": ["The remaining notes are on the crystal's structure and ground state.", "r²SCAN+U can choose the wrong magnetic order, or give one to a crystal that really has none."], "caution": "The crystal's structure or ground state is in some doubt; see the notes after the results.", "values": {"log_moment_slope_with_log_volume": 0.7, "hydrostatic_bulk_modulus_GPa": 135}, "structure": {"cell": {"a": 5.668, "c": 6.929}, "sites": [["Ba", "1a", 0, 0, 0], ["Ba", "2d", "1/3", "2/3", 0.3281], ["Fe", "2d", "1/3", "2/3", 0.8315], ["Sc", "1b", 0, 0, 0.5], ["O", "3e", 0.5, 0, 0], ["O", "6i", 0.1738, 0.8262, 0.6769]], "relaxed_in": "r²SCAN+U (U = 2.5 eV on Fe)", "starting_structure": "a calculated one from the Alexandria database"}, "ground_state": {"method": "r²SCAN+U", "program": "dft", "energy_above_hull_meV_per_atom": 37, "magnetic_order": "ferromagnetic"}, "notes_on_the_results": {"notes": ["With 2% less and more volume (steps of 0.02 in ln V), and the shape and atoms relaxed, in the same magnetic order, the pressure changes by +2.84 and −2.55 GPa, which is a bulk modulus of 135 GPa. Each 1% of volume changes a by 0.34% and c by 0.32%.", "The integral of the spin density's size, which is 0.57 μB per atom, changes by −1.34% when squeezed and by +1.47% when stretched, so d ln m/d ln V is 0.70. The net moment changes by −0.069 and +0.132 μB per formula unit.", "The remaining notes are on the crystal's structure and ground state.", "The crystal comes out as a metal with its U, which suits insulators: a U favours moments, and an order of charges or orbitals that would open a gap can be missed."]}, "run_times": {"this_property": ["r²SCAN+U relaxation in a fixed cell, 5 runs (15 atoms, 525 k-points, spin-polarised): from 18 s (2 steps) to 41 s (4 steps) on 16 vCPUs, summing to 2.5 min."]}}